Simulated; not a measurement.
{"formula": "RbOs2O6", "space_group": "Fd-3m", "property": "magnetic order and moments", "units": {"net spin moment": "μB per formula unit", "spin moment of Os": "μB"}, "notes": ["An atom's calculated moment is the spin within a sphere whose radius is about 0.4 of its shortest bond. That isn't what is measured: in an ionic crystal it leaves out part of the ion's spin, a tenth in one test. So no difference from a measured moment is worked out.", "The measured volume is a single paper's, mostly at room temperature, and other papers' can differ from it by 1 or 2%.", "A hybrid's magnetic order is among a few collinear orders from r²SCAN's search.", "A ground state's net spin moment is of the spins alone.", "A ground state's spin moment of Os is of the spin within an atomic sphere.", "A ground state's magnetic order is among collinear orders.", "The starting structure is a measured one from the Crystallography Open Database, with 18 atoms in the primitive cell.", "Each ground state has the lowest of a few collinear magnetic orders, which needn't be the real crystal's.", "A method without structure_from relaxed the crystal itself. Its time sums all of its runs on this crystal, with any search of magnetic orders. A method with structure_from starts from that ground state, whose runs its time leaves out, and so does one with relaxed_again_from, which then relaxes the crystal by its own method. Runs on elements and free atoms, which many crystals share, are mostly left out too. Machines differ, so like runs' times can differ severalfold. K-points are counted before symmetry."], "notes_on_several_methods": [{"methods": ["LAK", "r²SCAN", "r²SCAN+D3", "r²SCAN+D4", "r²SCAN+rVV10"], "note": "The ground state's runs didn't search the filling of the open d or f shell, so a state of lower energy, perhaps with a gap, may have been missed."}], "calculated": {"the local density approximation": [{"method": "LDA", "program": "our DFT code", "values": {"magnetic order": "none", "net spin moment": 0.0, "spin moment of Os": 0.0}, "volume_above_measured_percent": -2.7, "vCPU_hours": 0.5, "longest_run": "Our DFT code, LDA single point (36 atoms, 32 k-points, spin-polarised, light settings): 85 s on 4 vCPUs (Intel Xeon)"}], "GGAs": [{"method": "AM05", "program": "VASP 6.6.1", "values": {"magnetic order": "none", "net spin moment": 0.0, "spin moment of Os": 0.0}, "volume_above_measured_percent": 0.3}, {"method": "BLYP", "program": "our DFT code", "values": {"magnetic order": "none", "net spin moment": 0.0, "spin moment of Os": 0.0}, "volume_above_measured_percent": 5.9, "vCPU_hours": 0.54, "longest_run": "Our DFT code, BLYP single point (36 atoms, 32 k-points, spin-polarised, light settings): 1.8 min on 4 vCPUs (Intel Xeon)"}, {"method": "PBE", "program": "our DFT code", "values": {"magnetic order": "none", "net spin moment": 0.0, "spin moment of Os": 0.0}, "volume_above_measured_percent": 2.8, "vCPU_hours": 0.35, "longest_run": "Our DFT code, PBE single point (36 atoms, 32 k-points, spin-polarised, light settings): 53 s on 4 vCPUs (Intel Xeon)"}, {"method": "PBEsol", "program": "our DFT code", "values": {"magnetic order": "none", "net spin moment": 0.0, "spin moment of Os": 0.0}, "volume_above_measured_percent": -0.2, "vCPU_hours": 0.59, "longest_run": "Our DFT code, PBEsol single point (36 atoms, 32 k-points, spin-polarised, light settings): 94 s on 4 vCPUs (Intel Xeon)"}, {"method": "revPBE", "program": "our DFT code", "values": {"magnetic order": "none", "net spin moment": 0.0, "spin moment of Os": 0.0}, "volume_above_measured_percent": 4.6, "vCPU_hours": 0.58, "longest_run": "Our DFT code, revPBE single point (36 atoms, 32 k-points, spin-polarised, light settings): 1.9 min on 4 vCPUs (Intel Xeon)"}, {"method": "RPBE", "program": "our DFT code", "values": {"magnetic order": "none", "net spin moment": 0.0, "spin moment of Os": 0.0}, "volume_above_measured_percent": 5.1, "vCPU_hours": 0.56, "longest_run": "Our DFT code, RPBE single point (36 atoms, 32 k-points, spin-polarised, light settings): 1.9 min on 4 vCPUs (Intel Xeon)"}], "GGAs with dispersion forces": [{"method": "BEEF-vdW", "program": "VASP 6.6.1", "values": {"magnetic order": "none", "net spin moment": 0.0, "spin moment of Os": 0.0}, "volume_above_measured_percent": 3.9}, {"method": "optB86b-vdW", "program": "VASP 6.6.1", "values": {"magnetic order": "none", "net spin moment": 0.0, "spin moment of Os": 0.0}, "volume_above_measured_percent": 1.1}, {"method": "optB88-vdW", "program": "VASP 6.6.1", "values": {"magnetic order": "none", "net spin moment": 0.0, "spin moment of Os": 0.0}, "volume_above_measured_percent": 2.0}, {"method": "PBE+D3", "program": "our DFT code", "values": {"magnetic order": "none", "net spin moment": 0.0, "spin moment of Os": 0.0}, "volume_above_measured_percent": 1.5, "vCPU_hours": 0.42, "longest_run": "Our DFT code, PBE+D3 single point (36 atoms, 32 k-points, spin-polarised, light settings): 57 s on 4 vCPUs (Intel Xeon)"}, {"method": "rev-vdW-DF2", "program": "VASP 6.6.1", "values": {"magnetic order": "none", "net spin moment": 0.0, "spin moment of Os": 0.0}, "volume_above_measured_percent": 1.3}, {"method": "revPBE+D3", "program": "our DFT code", "values": {"magnetic order": "none", "net spin moment": 0.0, "spin moment of Os": 0.0}, "volume_above_measured_percent": 2.0, "vCPU_hours": 0.54, "longest_run": "Our DFT code, revPBE+D3 single point (36 atoms, 32 k-points, spin-polarised, light settings): 1.8 min on 4 vCPUs (Intel Xeon)"}, {"method": "rVV10", "program": "VASP 6.6.1", "values": {"magnetic order": "none", "net spin moment": 0.0, "spin moment of Os": 0.0}, "volume_above_measured_percent": 4.0}, {"method": "vdW-DF-cx", "program": "VASP 6.6.1", "values": {"magnetic order": "none", "net spin moment": 0.0, "spin moment of Os": 0.0}, "volume_above_measured_percent": 0.6}, {"method": "vdW-DF2", "program": "VASP 6.6.1", "values": {"magnetic order": "none", "net spin moment": 0.0, "spin moment of Os": 0.0}, "volume_above_measured_percent": 7.6}, {"method": "vdW-DF3-opt2", "program": "VASP 6.6.1", "values": {"magnetic order": "none", "net spin moment": 0.0, "spin moment of Os": 0.0}, "volume_above_measured_percent": 0.9}], "meta-GGAs": [{"method": "LAK", "program": "VASP 6.6.1", "qualified_as": {"magnetic order": "undecided", "net spin moment": "in its own antiferromagnetic order"}, "caution": "Some of these results are doubtful; see the notes after them.", "values": {"magnetic order": "antiferromagnetic", "net spin moment": 0.0, "spin moment of Os": 1.06}, "volume_above_measured_percent": 2.1, "notes_on_the_results": {"notes": ["This order drops a symmetry axis through the Os ions, whose partly filled d level can then take a filling of its orbitals that parallel spins may have missed. So its difference from parallel spins may not be a coupling of the spins and isn't counted as one, and the order is in doubt."]}}, {"method": "MS2", "program": "VASP 6.6.1", "values": {"magnetic order": "none", "net spin moment": 0.0, "spin moment of Os": 0.0}, "volume_above_measured_percent": 0.0}, {"method": "revTPSS", "program": "VASP 6.6.1", "values": {"magnetic order": "none", "net spin moment": 0.0, "spin moment of Os": 0.0}, "volume_above_measured_percent": 1.9}, {"method": "r²SCAN", "program": "our DFT code", "qualified_as": {"net spin moment": "in its own antiferromagnetic order"}, "values": {"magnetic order": "antiferromagnetic", "net spin moment": 0.0, "spin moment of Os": 0.66}, "volume_above_measured_percent": 0.0, "vCPU_hours": 2.9, "longest_run": "Our DFT code, r²SCAN single point with band energies (36 atoms, 245 k-points, bands at 17 k-points, spin-polarised): 1.9 min on 16 vCPUs (Intel Xeon)"}, {"method": "r²SCAN", "program": "VASP 6.6.1", "qualified_as": {"net spin moment": "in its own antiferromagnetic order"}, "caution": "Some of these results are doubtful; see the notes after them.", "values": {"magnetic order": "antiferromagnetic", "net spin moment": 0.0, "spin moment of Os": 0.7}, "volume_above_measured_percent": 0.2, "notes_on_the_results": {"notes": ["The order that is lowest in the list has no final run to set against this one, so the pattern of the opposed spins is in doubt."]}}, {"method": "r²SCAN+D3", "program": "our DFT code", "qualified_as": {"net spin moment": "in its own antiferromagnetic order"}, "values": {"magnetic order": "antiferromagnetic", "net spin moment": 0.0, "spin moment of Os": 0.65}, "volume_above_measured_percent": -0.7, "vCPU_hours": 4.9, "longest_run": "Our DFT code, r²SCAN+D3 relaxation (36 atoms, 72 k-points, spin-polarised, 7 steps): 4.5 min on 16 vCPUs (Intel Xeon)"}, {"method": "r²SCAN+D4", "program": "our DFT code", "qualified_as": {"net spin moment": "in its own antiferromagnetic order"}, "values": {"magnetic order": "antiferromagnetic", "net spin moment": 0.0, "spin moment of Os": 0.65}, "volume_above_measured_percent": -0.5, "vCPU_hours": 3.2, "longest_run": "Our DFT code, r²SCAN+D4 single point with band energies (36 atoms, 245 k-points, bands at 66 k-points, spin-polarised): 2.4 min on 16 vCPUs (Intel Xeon)"}, {"method": "r²SCAN+rVV10", "program": "our DFT code", "qualified_as": {"net spin moment": "in its own antiferromagnetic order"}, "values": {"magnetic order": "antiferromagnetic", "net spin moment": 0.0, "spin moment of Os": 0.65}, "volume_above_measured_percent": -1.0, "vCPU_hours": 5.2, "longest_run": "Our DFT code, r²SCAN+rVV10 single point (36 atoms, 32 k-points, spin-polarised, light settings): 4.3 min on 16 vCPUs (AMD EPYC)"}], "hybrid functionals": [{"method": "B3LYP", "program": "our DFT code", "qualified_as": {"magnetic order": "undecided", "net spin moment": "in its own antiferromagnetic order"}, "values": {"magnetic order": "antiferromagnetic", "net spin moment": 0.0, "spin moment of Os": 0.89}, "volume_above_measured_percent": 2.2, "vCPU_hours": 57, "longest_run": "Our DFT code, B3LYP relaxation (36 atoms, 16 k-points, spin-polarised, 6 steps): 30 min on 32 vCPUs (Intel Xeon)"}, {"method": "HSE06", "program": "our DFT code", "qualified_as": {"magnetic order": "undecided"}, "values": {"magnetic order": "ferrimagnetic", "net spin moment": 0.3, "spin moment of Os": 1.06}, "volume_above_measured_percent": -0.4, "vCPU_hours": 68, "longest_run": "Our DFT code, HSE06 relaxation (36 atoms, 16 k-points, spin-polarised, 8 steps): 25 min on 32 vCPUs (AMD EPYC)", "notes_on_the_results": {"notes": ["Its ground state is ferrimagnetic by opposed spins, unequal in size or number, on sites that are all alike in the starting structure."]}}, {"method": "HSE06+D3", "program": "our DFT code", "qualified_as": {"magnetic order": "undecided"}, "values": {"magnetic order": "ferrimagnetic", "net spin moment": 1.0, "spin moment of Os": 1.19}, "volume_above_measured_percent": -1.8, "vCPU_hours": 101, "longest_run": "Our DFT code, HSE06+D3 single point (36 atoms, 16 k-points, spin-polarised): 70 min on 32 vCPUs (Intel Xeon)", "notes_on_the_results": {"notes": ["Its relaxed structure has space group P4_122."]}}, {"method": "HSEsol", "program": "our DFT code", "qualified_as": {"magnetic order": "its energy against the other sort of order wasn't established"}, "values": {"magnetic order": "ferrimagnetic", "net spin moment": 1.0, "spin moment of Os": 1.15}, "volume_above_measured_percent": -2.2, "vCPU_hours": 147, "longest_run": "Our DFT code, HSEsol relaxation (36 atoms, 16 k-points, spin-polarised, 12 steps): 44 min on 32 vCPUs (AMD EPYC)", "notes_on_the_results": {"notes": ["Its relaxed structure has space group P4_122."]}}, {"method": "PBE0", "program": "our DFT code", "qualified_as": {"magnetic order": "undecided"}, "values": {"magnetic order": "ferrimagnetic", "net spin moment": 0.13, "spin moment of Os": 1.0}, "volume_above_measured_percent": -0.5, "vCPU_hours": 76, "longest_run": "Our DFT code, PBE0 single point (36 atoms, 16 k-points, spin-polarised): 43 min on 32 vCPUs (AMD EPYC)", "notes_on_the_results": {"notes": ["Its ground state is ferrimagnetic by opposed spins, unequal in size or number, on sites that are all alike in the starting structure."]}}, {"method": "r²SCAN0", "program": "our DFT code", "qualified_as": {"magnetic order": "undecided", "net spin moment": "in its own antiferromagnetic order"}, "values": {"magnetic order": "antiferromagnetic", "net spin moment": 0.0, "spin moment of Os": 1.07}, "volume_above_measured_percent": -1.7, "vCPU_hours": 45, "longest_run": "Our DFT code, r²SCAN0 relaxation (36 atoms, 16 k-points, spin-polarised, 5 steps): 18 min on 32 vCPUs (AMD EPYC)"}, {"method": "r²SCANh", "program": "our DFT code", "qualified_as": {"magnetic order": "undecided", "net spin moment": "in its own antiferromagnetic order"}, "values": {"magnetic order": "antiferromagnetic", "net spin moment": 0.0, "spin moment of Os": 0.88}, "volume_above_measured_percent": -0.8, "vCPU_hours": 36, "longest_run": "Our DFT code, r²SCANh relaxation (36 atoms, 16 k-points, spin-polarised, 5 steps): 14 min on 32 vCPUs (AMD EPYC)"}]}, "without_a_value": [{"methods": ["SCAN in VASP"], "why": "Our set-up doesn't run it."}, {"methods": ["OFR2 in VASP"], "why": "Our set-up doesn't run it."}]}